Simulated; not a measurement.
{"material": "Ti₂Pd₃ on Si(001)", "family": "metallic compounds on silicon and germanium", "design": {"semiconductor": "Si", "face": "(001)", "contact": "Ti2Pd3"}, "name": "Ti₂Pd₃ on Si(001)", "semiconductor": "Si", "semiconductor_face": "(001)", "contact": "Ti2Pd3", "contact_structure": "relaxed from COD 1522188", "contact_space_group": "Cmcm", "spin": "none, so any magnetic order is left out", "terminating_element": null, "segregated_element": null, "method": "Periodic cells of alternating semiconductor and contact, each with two interfaces and its own orientation of the contact, which takes the strain. The learned potential PET-MAD chose each cell's endings and arrangement. Our DFT code then relaxed all but the semiconductor's middle in r²SCAN (PAW, 480 eV). A barrier joins r²SCAN's Fermi level to the bulk's HSE06 band edges through the electrostatic potential in that middle, with spin–orbit coupling in the valence edge. It and the interface energy are means of the cell's two interfaces. The interface energy is against the bulk semiconductor and the strained contact, whose strain energy is the learned potential's, at the chemical potentials given, which are in the middle of any range that is left free, and against the pure element for any added atoms. That with no reservoir has each cell at the potentials that favour it least, of those that the two crystals allow. A relaxation has settled once its forces are under 0.12 eV/Å and the next step promises under 0.03 eV, or once they are under 0.35 eV/Å and two steps have gained under 0.03 eV.", "check_against_measurements": {"summary": "This method failed its comparison with measurements on such contacts. Against published barriers of 12 compound contacts on Si and Ge, half of them sputtered nitrides and most with one reading, it was 0.30 eV off (root mean square). The difference between two contacts was 0.36 eV off, which is worse than the 0.26 eV of predicting none, and had the right sign in only 7 of 18 pairs that differ by 0.2 eV or more. Three of the nitrides, including the worst miss, had an amorphous layer at the interface, which the calculation lacks, but it fails without them too. SiGe and interface energies are unchecked. So these values are this method's, and aren't known to be a real contact's.", "properties": {}}, "notes": ["every interface is clean and at 0 K; the search lets the outer 3 to 4 Å of each crystal mix, which for a reactive metal can take up most or all of the contact, as that may be only 11 Å thick", "the search is short and can miss the lowest arrangement, and the barriers have no image lowering or band bending", "the k-mesh is shifted to leave out the zone's centre, so states at a band's very edge aren't sampled; a negative barrier means that the Fermi level lies in the band, and its size is rough", "VASP supplied the band edges' small steps from the k-mesh to the true extrema, and the spin–orbit shift"], "caution": "Some of these results are doubtful; see the notes after them.", "electron_barrier_eV": 0.5, "hole_barrier_eV": 0.62, "hse06_band_gap_eV": 1.12, "interface_energy_J_per_m2": 0.27, "interface_energy_with_no_reservoir_J_per_m2": 0.48, "values_are": "means over the cells", "cells_without_a_result": 0, "barrier_standard_error_eV": 0.1, "barrier_standard_error_is": "from the difference between a cell's two interfaces", "chemical_potentials_against_the_elements_eV": {"Si": 0.0, "Ti": -0.79, "Pd": -0.52}, "cells": [{"contact_face": "(110)", "contact_strains_percent": [2.4, -2.5], "area_angstrom2": 103.6, "formula": "Pd68Si127Ti42", "electron_barrier_eV": 0.48, "hole_barrier_eV": 0.64, "interface_energy_J_per_m2": 0.39, "rough_electron_barriers_at_the_semiconductors_upper_and_lower_faces_from_the_field_in_its_middle_eV": [0.56, 0.4], "k_mesh": [4, 2, 1], "largest_force_eV_per_angstrom": 0.064, "relaxation_settled": true, "thickest_mixed_layer_angstrom": 2.7, "contact_atoms": 110, "contact_atoms_over_3.6_angstrom_from_the_semiconductors": 64, "structure_from_the_learned_potential": {"lattice_angstrom": [[3.846, 7.693, 0.0], [-11.539, 3.846, 0.0], [-7.12, -0.519, 40.354]], "species": ["Ti", "Pd", "Ti", "Pd", "Ti", "Pd", "Pd", "Pd", "Ti", "Ti", "Ti", "Pd", "Si", "Pd", "Pd", "Pd", "Pd", "Pd", "Si", "Ti", "Pd", "Ti", "Pd", "Ti", "Si", "Si", "Pd", "Pd", "Si", "Si", "Si", "Si", "Pd", "Si", "Si", "Si", "Si", "Si", "Si", "Si", "Si", "Si", "Si", "Si", "Si", "Si", "Si", "Si", "Si", "Si", "Si", "Si", "Si", "Si", "Si", "Si", "Si", "Si", "Si", "Si", "Si", "Si", "Si", "Si", "Si", "Si", "Si", "Si", "Si", "Si", "Si", "Si", "Si", "Si", "Si", "Si", "Si", "Si", "Si", "Si", "Si", "Si", "Si", "Si", "Si", "Si", "Si", "Si", "Si", "Si", "Si", "Si", "Si", "Si", "Si", "Si", "Si", "Si", "Si", "Si", "Si", "Si", "Si", "Si", "Si", "Si", "Si", "Si", "Si", "Si", "Si", "Si", "Si", "Si", "Si", "Si", "Si", "Si", "Si", "Si", "Si", "Si", "Si", "Si", "Si", "Si", "Si", "Si", "Si", "Si", "Si", "Si", "Si", "Si", "Si", "Si", "Si", "Si", "Si", "Si", "Si", "Si", "Si", "Si", "Si", "Pd", "Si", "Si", "Si", "Si", "Si", "Pd", "Si", "Pd", "Ti", "Ti", "Pd", "Ti", "Pd", "Pd", "Pd", "Si", "Pd", "Pd", "Pd", "Ti", "Ti", "Ti", "Pd", "Pd", "Pd", "Pd", "Pd", "Ti", "Ti", "Pd", "Ti", "Pd", "Pd", "Pd", "Ti", "Ti", "Ti", "Pd", "Pd", "Pd", "Ti", "Ti", "Ti", "Pd", "Pd", "Pd", "Pd", "Pd", "Pd", "Ti", "Ti", "Ti", "Pd", "Pd", "Pd", "Ti", "Ti", "Ti", "Pd", "Pd", "Pd", "Pd", "Pd", "Pd", "Ti", "Ti", "Ti", "Pd", "Pd", "Pd", "Ti", "Ti", "Ti", "Pd", "Pd", "Pd", "Pd", "Pd", "Pd", "Ti", "Ti", "Ti", "Pd", "Pd", "Pd", "Ti", "Ti", "Ti", "Pd", "Pd", "Pd"], "cartesian_positions_angstrom": [[-1.22, 4.494, -15.39], [-1.03, 1.896, -15.383], [-3.713, 8.336, -15.177], [-3.625, 5.725, -15.172], [-10.142, 4.44, -15.158], [-6.166, 9.554, -15.129], [1.359, 3.13, -14.558], [-7.716, 3.217, -14.318], [1.162, 5.784, -14.323], [-4.989, 2.077, -14.226], [-7.557, 5.983, -14.187], [-1.331, 7.064, -14.167], [3.383, 7.093, -13.659], [1.094, 8.308, -13.585], [-2.771, 3.369, -13.473], [-8.113, 8.462, -13.42], [-5.439, 4.511, -13.373], [-5.427, 7.323, -13.379], [-0.76, 4.815, -12.951], [-0.513, 1.994, -12.915], [-9.344, 5.024, -12.641], [-3.164, 5.951, -12.628], [-2.982, 8.738, -12.602], [-5.728, 9.905, -12.55], [-7.286, 3.792, -11.898], [-0.518, 7.767, -11.86], [1.098, 3.879, -11.791], [2.048, 6.504, -11.578], [-4.168, 3.769, -11.496], [-7.046, 7.586, -11.458], [-11.201, 3.872, -11.386], [-4.582, 7.61, -11.135], [-1.599, 3.879, -10.939], [-0.093, 5.804, -10.466], [-7.603, 5.628, -10.3], [-3.958, 1.828, -10.24], [-3.84, 9.69, -10.233], [0.071, 2.087, -10.251], [-7.553, 9.519, -10.166], [-3.893, 5.655, -10.038], [1.889, 5.816, -9.002], [-1.944, 1.94, -8.926], [-9.542, 5.794, -8.914], [-1.88, 5.734, -8.846], [-1.954, 9.591, -8.808], [-5.826, 5.698, -8.746], [-5.701, 9.687, -8.748], [1.94, 3.887, -7.571], [1.929, 7.697, -7.549], [-1.922, 3.816, -7.479], [-5.756, 7.693, -7.471], [-1.924, 7.672, -7.474], [-9.615, 3.922, -7.453], [-5.785, 3.793, -7.411], [-0.019, 0.008, -6.133], [0.025, 3.843, -6.149], [-7.707, 3.848, -6.089], [-7.703, 7.712, -6.142], [0.018, 7.692, -6.141], [-3.836, 3.842, -6.105], [-3.841, 7.679, -6.112], [0.0, 1.923, -4.76], [0.0, 5.77, -4.76], [-7.693, 5.77, -4.76], [-7.693, 9.616, -4.76], [-3.846, 1.923, -4.76], [-3.846, 5.77, -4.76], [-3.846, 9.616, -4.76], [-5.77, 9.616, -3.4], [-9.616, 5.77, -3.4], [-5.77, 1.923, -3.4], [-5.77, 5.77, -3.4], [1.923, 5.77, -3.4], [-1.923, 1.923, -3.4], [-1.923, 5.77, -3.4], [-9.616, 3.846, -2.04], [-9.616, 7.693, -2.04], [-5.77, 3.846, -2.04], [-5.77, 7.693, -2.04], [1.923, 7.693, -2.04], [-1.923, 3.846, -2.04], [-1.923, 7.693, -2.04], [-3.846, 7.693, -0.68], [-7.693, 3.846, -0.68], [0.0, 7.693, -0.68], [-3.846, 3.846, -0.68], [-7.693, 7.693, -0.68], [0.0, 0.0, -0.68], [0.0, 3.846, -0.68], [-3.846, 9.616, 0.68], [-7.693, 5.77, 0.68], [-3.846, 1.923, 0.68], [-3.846, 5.77, 0.68], [-7.693, 9.616, 0.68], [0.0, 1.923, 0.68], [0.0, 5.77, 0.68], [-1.923, 5.77, 2.04], [-5.77, 1.923, 2.04], [1.923, 5.77, 2.04], [-1.923, 1.923, 2.04], [-5.77, 5.77, 2.04], [-5.77, 9.616, 2.04], [-9.616, 5.77, 2.04], [-1.923, 7.693, 3.4], [-5.77, 3.846, 3.4], [1.923, 7.693, 3.4], [-1.923, 3.846, 3.4], [-5.77, 7.693, 3.4], [-9.616, 3.846, 3.4], [-9.616, 7.693, 3.4], [0.0, 3.846, 4.76], [0.0, 7.693, 4.76], [-7.693, 7.693, 4.76], [0.0, 0.0, 4.76], [-3.846, 3.846, 4.76], [-3.846, 7.693, 4.76], [-7.693, 3.846, 4.76], [0.016, 5.763, 6.123], [-3.835, 1.912, 6.146], [-7.695, 9.619, 6.125], [-0.01, 1.928, 6.157], [-3.85, 5.765, 6.1], [-3.854, 9.627, 6.101], [-7.706, 5.768, 6.127], [-1.93, 5.697, 7.443], [-5.766, 5.816, 7.455], [-5.797, 1.937, 7.459], [-5.76, 9.611, 7.471], [1.931, 5.787, 7.509], [-9.615, 5.752, 7.522], [-1.927, 1.9, 7.563], [-2.002, 7.639, 8.718], [-5.734, 3.899, 8.79], [-9.502, 7.716, 8.872], [-5.736, 7.717, 8.861], [-9.716, 3.796, 8.864], [-1.934, 3.842, 8.918], [1.945, 7.659, 8.997], [-7.712, 3.91, 10.057], [-0.156, 7.765, 10.103], [0.072, 3.689, 10.184], [-3.82, 7.589, 10.246], [-3.901, 3.946, 10.304], [-7.55, 7.826, 10.336], [-7.683, 11.235, 10.418], [2.025, 5.367, 11.116], [-3.137, 9.679, 11.178], [-0.368, 5.756, 11.303], [-4.457, 1.968, 11.463], [-7.56, 5.774, 11.489], [-4.144, 5.75, 11.922], [-6.988, 9.555, 12.018], [-1.629, 2.07, 12.552], [-10.983, 4.691, 12.452], [-1.9, 7.415, 12.637], [0.46, 3.436, 12.691], [-4.518, 8.404, 12.705], [-8.558, 3.533, 12.711], [-2.016, 4.693, 12.797], [-6.082, 5.076, 13.249], [-6.101, 2.298, 13.4], [-8.795, 8.686, 13.489], [0.506, 6.029, 13.492], [-8.813, 6.185, 13.45], [0.326, 8.783, 13.537], [2.654, 7.458, 14.065], [-6.506, 7.412, 14.106], [-3.959, 3.619, 14.165], [-3.795, 6.286, 14.444], [-6.304, 9.993, 14.658], [-1.492, 2.671, 14.91], [-7.907, 3.93, 15.149], [-1.557, 7.782, 15.232], [-3.906, 8.967, 15.207], [-1.308, 5.251, 15.26], [1.046, 3.876, 15.27], [-10.374, 5.085, 15.238], [-5.555, 2.724, 16.102], [-8.126, 6.532, 16.106], [0.872, 6.551, 16.14], [-5.74, 5.318, 16.165], [-8.328, 9.182, 16.184], [-3.227, 1.38, 16.306], [-3.222, 4.039, 16.94], [-5.914, 8.007, 16.92], [3.081, 8.001, 17.01], [-3.212, 6.795, 17.191], [-5.757, 10.669, 17.202], [-0.606, 2.977, 17.328], [-1.012, 5.466, 17.925], [-3.584, 9.29, 17.861], [-9.978, 5.451, 17.893], [-7.364, 4.361, 17.947], [1.6, 4.372, 18.014], [-0.996, 8.207, 18.037], [-5.158, 3.033, 18.663], [-7.735, 6.869, 18.66], [1.246, 6.86, 18.73], [-5.057, 5.727, 18.723], [-7.629, 9.574, 18.784], [-2.514, 1.871, 18.85], [-2.672, 4.493, 19.673], [-5.236, 8.329, 19.616], [-0.093, 0.647, 19.679], [-2.859, 7.098, 19.784], [-9.242, 3.259, 19.738], [-0.285, 3.269, 19.843], [-2.983, 9.761, 20.555], [-9.411, 5.903, 20.596], [-0.446, 5.92, 20.636], [-7.006, 4.681, 20.636], [1.946, 4.67, 20.707], [-0.617, 8.519, 20.721], [-4.587, 3.437, 21.535], [-7.188, 7.295, 21.494], [1.784, 7.3, 21.583], [-4.502, 6.143, 21.636], [-7.093, 10.0, 21.626], [-1.946, 2.298, 21.705], [-2.294, 4.807, 22.416], [-4.887, 8.642, 22.286], [0.263, 0.959, 22.402], [-8.67, 3.713, 22.399], [0.314, 3.724, 22.52], [-2.265, 7.556, 22.505], [-6.461, 2.354, 23.123], [-9.027, 6.216, 23.19], [-0.063, 6.205, 23.23], [-6.361, 5.062, 23.253], [-8.932, 8.912, 23.323], [0.018, 8.936, 23.368], [-3.922, 3.836, 24.121], [-6.535, 7.668, 24.073], [2.462, 7.671, 24.164], [-4.143, 6.428, 24.249], [-6.713, 10.29, 24.196], [-1.545, 2.6, 24.264]]}, "structure_relaxed_in_r2scan": {"lattice_angstrom": [[3.846, 7.693, 0.0], [-11.539, 3.846, 0.0], [-7.102, -0.491, 40.349]], "species": ["Ti", "Pd", "Ti", "Pd", "Ti", "Pd", "Pd", "Pd", "Ti", "Ti", "Ti", "Pd", "Si", "Pd", "Pd", "Pd", "Pd", "Pd", "Si", "Ti", "Pd", "Ti", "Pd", "Ti", "Si", "Si", "Pd", "Pd", "Si", "Si", "Si", "Si", "Pd", "Si", "Si", "Si", "Si", "Si", "Si", "Si", "Si", "Si", "Si", "Si", "Si", "Si", "Si", "Si", "Si", "Si", "Si", "Si", "Si", "Si", "Si", "Si", "Si", "Si", "Si", "Si", "Si", "Si", "Si", "Si", "Si", "Si", "Si", "Si", "Si", "Si", "Si", "Si", "Si", "Si", "Si", "Si", "Si", "Si", "Si", "Si", "Si", "Si", "Si", "Si", "Si", "Si", "Si", "Si", "Si", "Si", "Si", "Si", "Si", "Si", "Si", "Si", "Si", "Si", "Si", "Si", "Si", "Si", "Si", "Si", "Si", "Si", "Si", "Si", "Si", "Si", "Si", "Si", "Si", "Si", "Si", "Si", "Si", "Si", "Si", "Si", "Si", "Si", "Si", "Si", "Si", "Si", "Si", "Si", "Si", "Si", "Si", "Si", "Si", "Si", "Si", "Si", "Si", "Si", "Si", "Si", "Si", "Si", "Si", "Si", "Si", "Pd", "Si", "Si", "Si", "Si", "Si", "Pd", "Si", "Pd", "Ti", "Ti", "Pd", "Ti", "Pd", "Pd", "Pd", "Si", "Pd", "Pd", "Pd", "Ti", "Ti", "Ti", "Pd", "Pd", "Pd", "Pd", "Pd", "Ti", "Ti", "Pd", "Ti", "Pd", "Pd", "Pd", "Ti", "Ti", "Ti", "Pd", "Pd", "Pd", "Ti", "Ti", "Ti", "Pd", "Pd", "Pd", "Pd", "Pd", "Pd", "Ti", "Ti", "Ti", "Pd", "Pd", "Pd", "Ti", "Ti", "Ti", "Pd", "Pd", "Pd", "Pd", "Pd", "Pd", "Ti", "Ti", "Ti", "Pd", "Pd", "Pd", "Ti", "Ti", "Ti", "Pd", "Pd", "Pd", "Pd", "Pd", "Pd", "Ti", "Ti", "Ti", "Pd", "Pd", "Pd", "Ti", "Ti", "Ti", "Pd", "Pd", "Pd"], "cartesian_positions_angstrom": [[-1.203, 4.48, -15.399], [-1.043, 1.893, -15.378], [-3.723, 8.342, -15.166], [-3.635, 5.735, -15.154], [-10.144, 4.452, -15.142], [-6.148, 9.559, -15.142], [1.315, 3.128, -14.48], [-7.752, 3.232, -14.272], [1.171, 5.795, -14.29], [-4.982, 2.066, -14.184], [-7.563, 5.963, -14.188], [-1.309, 7.062, -14.218], [3.41, 7.071, -13.621], [1.111, 8.29, -13.564], [-2.748, 3.36, -13.466], [-8.12, 8.437, -13.44], [-5.461, 4.477, -13.331], [-5.418, 7.294, -13.394], [-0.739, 4.765, -12.958], [-0.521, 1.98, -12.881], [-9.328, 5.049, -12.577], [-3.098, 5.936, -12.615], [-2.976, 8.718, -12.59], [-5.77, 9.883, -12.512], [-7.325, 3.771, -11.863], [-0.596, 7.842, -11.875], [1.1, 3.878, -11.741], [2.089, 6.508, -11.489], [-4.129, 3.773, -11.491], [-7.023, 7.587, -11.47], [-11.156, 3.89, -11.35], [-4.58, 7.606, -11.143], [-1.597, 3.87, -10.904], [-0.118, 5.862, -10.551], [-7.629, 5.636, -10.311], [-3.995, 1.84, -10.221], [-3.826, 9.686, -10.217], [0.078, 2.086, -10.243], [-7.532, 9.495, -10.16], [-3.901, 5.657, -10.034], [1.871, 5.812, -9.016], [-1.956, 1.93, -8.937], [-9.549, 5.796, -8.9], [-1.87, 5.748, -8.861], [-1.965, 9.582, -8.774], [-5.848, 5.695, -8.753], [-5.699, 9.698, -8.748], [1.936, 3.896, -7.576], [1.93, 7.688, -7.562], [-1.928, 3.818, -7.498], [-5.76, 7.694, -7.478], [-1.922, 7.657, -7.461], [-9.612, 3.927, -7.442], [-5.791, 3.798, -7.405], [-0.023, 0.008, -6.133], [0.02, 3.843, -6.155], [-7.709, 3.85, -6.08], [-7.705, 7.715, -6.144], [0.025, 7.692, -6.14], [-3.836, 3.843, -6.107], [-3.847, 7.673, -6.111], [0.0, 1.923, -4.76], [0.0, 5.77, -4.76], [-7.693, 5.77, -4.76], [-7.693, 9.616, -4.76], [-3.846, 1.923, -4.76], [-3.846, 5.77, -4.76], [-3.846, 9.616, -4.76], [-5.77, 9.616, -3.4], [-9.616, 5.77, -3.4], [-5.77, 1.923, -3.4], [-5.77, 5.77, -3.4], [1.923, 5.77, -3.4], [-1.923, 1.923, -3.4], [-1.923, 5.77, -3.4], [-9.616, 3.846, -2.04], [-9.616, 7.693, -2.04], [-5.77, 3.846, -2.04], [-5.77, 7.693, -2.04], [1.923, 7.693, -2.04], [-1.923, 3.846, -2.04], [-1.923, 7.693, -2.04], [-3.846, 7.693, -0.68], [-7.693, 3.846, -0.68], [0.0, 7.693, -0.68], [-3.846, 3.846, -0.68], [-7.693, 7.693, -0.68], [0.0, 0.0, -0.68], [0.0, 3.846, -0.68], [-3.846, 9.616, 0.68], [-7.693, 5.77, 0.68], [-3.846, 1.923, 0.68], [-3.846, 5.77, 0.68], [-7.693, 9.616, 0.68], [0.0, 1.923, 0.68], [0.0, 5.77, 0.68], [-1.923, 5.77, 2.04], [-5.77, 1.923, 2.04], [1.923, 5.77, 2.04], [-1.923, 1.923, 2.04], [-5.77, 5.77, 2.04], [-5.77, 9.616, 2.04], [-9.616, 5.77, 2.04], [-1.923, 7.693, 3.4], [-5.77, 3.846, 3.4], [1.923, 7.693, 3.4], [-1.923, 3.846, 3.4], [-5.77, 7.693, 3.4], [-9.616, 3.846, 3.4], [-9.616, 7.693, 3.4], [0.0, 3.846, 4.76], [0.0, 7.693, 4.76], [-7.693, 7.693, 4.76], [0.0, 0.0, 4.76], [-3.846, 3.846, 4.76], [-3.846, 7.693, 4.76], [-7.693, 3.846, 4.76], [0.013, 5.762, 6.121], [-3.851, 1.909, 6.141], [-7.708, 9.619, 6.124], [-0.022, 1.924, 6.149], [-3.857, 5.764, 6.094], [-3.856, 9.628, 6.101], [-7.715, 5.768, 6.122], [-1.938, 5.692, 7.431], [-5.774, 5.813, 7.448], [-5.804, 1.933, 7.468], [-5.769, 9.61, 7.459], [1.924, 5.778, 7.517], [-9.63, 5.751, 7.509], [-1.944, 1.884, 7.55], [-2.018, 7.622, 8.722], [-5.752, 3.904, 8.794], [-9.519, 7.695, 8.858], [-5.757, 7.718, 8.847], [-9.742, 3.798, 8.856], [-1.964, 3.824, 8.888], [1.942, 7.658, 9.002], [-7.737, 3.901, 10.064], [-0.181, 7.773, 10.109], [0.034, 3.722, 10.144], [-3.839, 7.584, 10.239], [-3.913, 3.943, 10.292], [-7.586, 7.808, 10.295], [-7.687, 11.212, 10.429], [2.061, 5.405, 11.177], [-3.15, 9.668, 11.186], [-0.331, 5.746, 11.318], [-4.476, 1.971, 11.458], [-7.587, 5.787, 11.491], [-4.069, 5.754, 11.906], [-6.941, 9.526, 11.986], [-1.59, 2.112, 12.603], [-10.988, 4.662, 12.48], [-1.877, 7.433, 12.614], [0.513, 3.451, 12.626], [-4.489, 8.432, 12.744], [-8.53, 3.568, 12.712], [-1.956, 4.686, 12.808], [-6.049, 5.092, 13.204], [-6.081, 2.318, 13.409], [-8.772, 8.716, 13.529], [0.499, 6.045, 13.524], [-8.822, 6.212, 13.457], [0.35, 8.808, 13.515], [2.664, 7.473, 14.082], [-6.469, 7.399, 14.099], [-3.934, 3.624, 14.169], [-3.75, 6.249, 14.41], [-6.253, 9.969, 14.617], [-1.485, 2.643, 14.964], [-7.884, 3.933, 15.151], [-1.541, 7.766, 15.231], [-3.895, 8.976, 15.212], [-1.296, 5.243, 15.29], [1.081, 3.886, 15.279], [-10.354, 5.103, 15.246], [-5.521, 2.742, 16.088], [-8.076, 6.546, 16.103], [0.902, 6.558, 16.162], [-5.719, 5.325, 16.186], [-8.307, 9.181, 16.221], [-3.23, 1.388, 16.323], [-3.236, 4.09, 16.907], [-5.901, 8.014, 16.928], [3.085, 8.043, 16.942], [-3.193, 6.812, 17.214], [-5.744, 10.668, 17.202], [-0.6, 2.999, 17.35], [-1.008, 5.485, 17.922], [-3.576, 9.308, 17.835], [-9.97, 5.458, 17.853], [-7.348, 4.374, 17.972], [1.616, 4.38, 18.058], [-0.988, 8.217, 18.069], [-5.144, 3.043, 18.655], [-7.721, 6.886, 18.65], [1.267, 6.884, 18.729], [-5.05, 5.728, 18.744], [-7.619, 9.571, 18.797], [-2.509, 1.877, 18.853], [-2.658, 4.51, 19.662], [-5.215, 8.359, 19.594], [-0.081, 0.665, 19.64], [-2.876, 7.089, 19.805], [-9.261, 3.261, 19.747], [-0.306, 3.257, 19.876], [-2.965, 9.772, 20.542], [-9.394, 5.919, 20.571], [-0.426, 5.927, 20.634], [-7.021, 4.666, 20.653], [1.929, 4.667, 20.737], [-0.627, 8.509, 20.742], [-4.588, 3.447, 21.522], [-7.187, 7.324, 21.461], [1.797, 7.304, 21.57], [-4.503, 6.141, 21.656], [-7.091, 10.007, 21.648], [-1.958, 2.292, 21.711], [-2.311, 4.801, 22.403], [-4.888, 8.632, 22.272], [0.257, 0.967, 22.377], [-8.668, 3.707, 22.42], [0.317, 3.735, 22.564], [-2.257, 7.551, 22.546], [-6.446, 2.348, 23.113], [-9.046, 6.22, 23.15], [-0.064, 6.218, 23.222], [-6.371, 5.086, 23.235], [-8.919, 8.901, 23.334], [0.032, 8.928, 23.358], [-3.956, 3.82, 24.099], [-6.54, 7.679, 24.042], [2.465, 7.679, 24.156], [-4.173, 6.432, 24.289], [-6.732, 10.292, 24.238], [-1.569, 2.591, 24.274]]}}, {"contact_face": "(100)", "contact_strains_percent": [5.8, 3.7], "area_angstrom2": 118.4, "formula": "Pd71Si141Ti43", "electron_barrier_eV": 0.52, "hole_barrier_eV": 0.6, "interface_energy_J_per_m2": 0.14, "rough_electron_barriers_at_the_semiconductors_upper_and_lower_faces_from_the_field_in_its_middle_eV": [0.71, 0.33], "k_mesh": [4, 4, 1], "largest_force_eV_per_angstrom": 0.085, "relaxation_settled": true, "thickest_mixed_layer_angstrom": 2.2, "contact_atoms": 114, "contact_atoms_over_3.6_angstrom_from_the_semiconductors": 60, "structure_from_the_learned_potential": {"lattice_angstrom": [[7.693, 7.693, 0.0], [-7.693, 7.693, 0.0], [0.316, 3.848, 38.403]], "species": ["Pd", "Pd", "Pd", "Pd", "Pd", "Pd", "Pd", "Pd", "Pd", "Pd", "Ti", "Ti", "Ti", "Ti", "Ti", "Ti", "Ti", "Ti", "Ti", "Ti", "Si", "Si", "Si", "Si", "Si", "Pd", "Pd", "Pd", "Pd", "Pd", "Si", "Si", "Pd", "Pd", "Pd", "Pd", "Ti", "Ti", "Si", "Pd", "Si", "Si", "Si", "Si", "Si", "Si", "Si", "Si", "Si", "Si", "Si", "Si", "Si", "Si", "Si", "Si", "Si", "Si", "Si", "Si", "Si", "Si", "Si", "Si", "Si", "Si", "Si", "Si", "Si", "Si", "Si", "Si", "Si", "Si", "Si", "Si", "Si", "Si", "Si", "Si", "Si", "Si", "Si", "Si", "Si", "Si", "Si", "Si", "Si", "Si", "Si", "Si", "Si", "Si", "Si", "Si", "Si", "Si", "Si", "Si", "Si", "Si", "Si", "Si", "Si", "Si", "Si", "Si", "Si", "Si", "Si", "Si", "Si", "Si", "Si", "Si", "Si", "Si", "Si", "Si", "Si", "Si", "Si", "Si", "Si", "Si", "Si", "Si", "Si", "Si", "Si", "Si", "Si", "Si", "Si", "Si", "Si", "Si", "Si", "Si", "Si", "Si", "Si", "Si", "Si", "Si", "Si", "Si", "Si", "Si", "Si", "Si", "Si", "Si", "Si", "Si", "Si", "Si", "Si", "Si", "Si", "Si", "Si", "Pd", "Si", "Si", "Pd", "Pd", "Ti", "Pd", "Si", "Si", "Pd", "Si", "Si", "Pd", "Pd", "Pd", "Pd", "Pd", "Si", "Pd", "Si", "Si", "Si", "Ti", "Ti", "Ti", "Ti", "Ti", "Ti", "Ti", "Ti", "Ti", "Ti", "Pd", "Pd", "Pd", "Pd", "Pd", "Pd", "Pd", "Pd", "Pd", "Pd", "Pd", "Pd", "Pd", "Pd", "Pd", "Pd", "Pd", "Pd", "Pd", "Pd", "Ti", "Ti", "Ti", "Ti", "Ti", "Ti", "Ti", "Ti", "Ti", "Ti", "Pd", "Pd", "Pd", "Pd", "Pd", "Pd", "Pd", "Pd", "Pd", "Pd", "Ti", "Ti", "Ti", "Ti", "Ti", "Ti", "Ti", "Ti", "Ti", "Ti", "Pd", "Pd", "Pd", "Pd", "Pd", "Pd", "Pd", "Pd", "Pd", "Pd"], "cartesian_positions_angstrom": [[0.456, 13.98, -15.205], [-4.544, 8.136, -15.185], [-1.096, 9.582, -15.03], [0.012, 6.513, -15.025], [-1.483, 1.916, -15.094], [-2.576, 4.89, -15.042], [4.609, 4.966, -15.011], [3.452, 7.967, -14.906], [1.963, 3.276, -14.913], [1.602, 11.046, -14.812], [5.841, 7.189, -14.046], [0.818, 0.896, -14.082], [-2.239, 7.467, -13.985], [-4.892, 5.448, -13.887], [-0.464, 4.023, -13.828], [-0.704, 12.045, -13.774], [2.303, 5.795, -13.671], [1.177, 8.635, -13.542], [4.102, 10.304, -13.544], [-3.538, 10.394, -13.51], [-4.626, 7.89, -12.768], [-1.134, 9.632, -12.621], [4.87, 5.353, -12.583], [-0.162, 6.562, -12.562], [-1.346, 1.517, -12.551], [0.905, 14.078, -12.542], [-2.452, 5.443, -12.298], [3.913, 7.912, -12.135], [1.531, 2.273, -12.13], [0.93, 11.207, -11.913], [1.004, 4.583, -11.783], [3.331, 11.723, -11.499], [3.245, 4.29, -11.253], [-2.744, 8.241, -11.301], [6.384, 7.058, -11.124], [-0.931, 3.402, -11.074], [1.652, 7.26, -10.836], [-1.787, 11.39, -10.763], [3.786, 9.616, -10.451], [-5.45, 7.78, -10.522], [0.114, 9.358, -10.429], [0.307, 13.068, -10.412], [4.041, 6.264, -10.218], [-0.012, 1.326, -10.241], [-3.788, 5.972, -10.224], [-4.049, 9.906, -10.183], [-0.213, 5.722, -10.093], [5.708, 9.677, -8.994], [1.968, 9.558, -8.92], [-1.891, 9.533, -8.959], [-1.746, 13.556, -8.925], [1.955, 5.774, -8.818], [1.972, 13.452, -8.821], [1.815, 1.849, -8.725], [-2.042, 5.786, -8.7], [-1.9, 11.542, -7.599], [5.808, 7.762, -7.524], [1.952, 11.478, -7.525], [1.954, 7.701, -7.457], [1.882, 3.848, -7.489], [-1.961, 3.804, -7.468], [-1.914, 7.734, -7.434], [-5.778, 7.637, -7.384], [-0.022, 0.008, -6.091], [-0.03, 3.85, -6.118], [3.829, 11.518, -6.109], [-3.836, 7.7, -6.088], [-3.834, 11.536, -6.178], [3.889, 7.693, -6.128], [0.022, 7.705, -6.11], [0.011, 11.535, -6.172], [0.0, 1.923, -4.76], [0.0, 5.77, -4.76], [-3.846, 5.77, -4.76], [-3.846, 9.616, -4.76], [3.846, 5.77, -4.76], [3.846, 9.616, -4.76], [0.0, 9.616, -4.76], [0.0, 13.462, -4.76], [-5.77, 5.77, -3.4], [1.923, 1.923, -3.4], [-1.923, 1.923, -3.4], [-1.923, 5.77, -3.4], [-1.923, 9.616, -3.4], [5.77, 5.77, -3.4], [1.923, 5.77, -3.4], [1.923, 9.616, -3.4], [-5.77, 7.693, -2.04], [1.923, 3.846, -2.04], [-1.923, 3.846, -2.04], [-1.923, 7.693, -2.04], [-1.923, 11.539, -2.04], [5.77, 7.693, -2.04], [1.923, 7.693, -2.04], [1.923, 11.539, -2.04], [3.846, 11.539, -0.68], [-3.846, 7.693, -0.68], [0.0, 0.0, -0.68], [0.0, 3.846, -0.68], [0.0, 7.693, -0.68], [0.0, 11.539, -0.68], [3.846, 3.846, -0.68], [3.846, 7.693, -0.68], [-3.846, 5.77, 0.68], [-3.846, 9.616, 0.68], [0.0, 1.923, 0.68], [0.0, 5.77, 0.68], [0.0, 9.616, 0.68], [0.0, 13.462, 0.68], [3.846, 5.77, 0.68], [3.846, 9.616, 0.68], [-1.923, 1.923, 2.04], [-1.923, 5.77, 2.04], [1.923, 13.462, 2.04], [-5.77, 9.616, 2.04], [1.923, 5.77, 2.04], [1.923, 9.616, 2.04], [-1.923, 9.616, 2.04], [5.77, 5.77, 2.04], [-1.923, 3.846, 3.4], [-1.923, 7.693, 3.4], [-5.77, 7.693, 3.4], [1.923, 3.846, 3.4], [1.923, 7.693, 3.4], [1.923, 11.539, 3.4], [-1.923, 11.539, 3.4], [5.77, 7.693, 3.4], [0.0, 0.0, 4.76], [0.0, 3.846, 4.76], [-3.846, 3.846, 4.76], [-3.846, 7.693, 4.76], [3.846, 3.846, 4.76], [3.846, 7.693, 4.76], [0.0, 7.693, 4.76], [0.0, 11.539, 4.76], [0.034, 1.936, 6.067], [-0.072, 5.769, 6.089], [-3.863, 5.765, 6.172], [-3.829, 9.608, 6.167], [3.862, 5.773, 6.102], [3.857, 9.621, 6.184], [-0.005, 9.606, 6.123], [0.003, 13.453, 6.105], [1.876, 5.754, 7.348], [-1.899, 13.453, 7.462], [1.883, 1.932, 7.481], [-1.816, 2.014, 7.474], [1.872, 13.427, 7.528], [-1.872, 9.552, 7.538], [1.87, 9.547, 7.547], [-1.924, 5.75, 7.557], [6.015, 7.75, 8.718], [1.685, 3.925, 8.762], [-5.835, 7.706, 8.849], [-1.868, 11.534, 8.842], [1.798, 7.516, 8.866], [1.758, 11.493, 8.928], [-1.677, 7.636, 8.972], [-1.836, 3.85, 9.002], [4.015, 8.398, 9.683], [3.7, 3.961, 9.868], [-3.786, 7.667, 10.025], [3.811, 11.084, 10.081], [-0.132, 11.396, 10.499], [0.027, 4.152, 10.51], [0.33, 0.388, 10.676], [3.213, 6.335, 10.718], [0.178, 7.029, 10.67], [1.997, 9.195, 10.9], [5.743, 7.53, 11.106], [-0.742, 9.221, 11.237], [-4.473, 9.661, 11.166], [-3.451, 5.71, 11.298], [1.9, 12.742, 11.313], [-2.194, 12.773, 11.32], [0.968, 2.392, 11.979], [-0.145, 13.585, 12.235], [-2.732, 8.354, 12.247], [-5.53, 7.455, 12.32], [3.512, 4.054, 12.309], [-1.203, 5.843, 12.346], [3.38, 11.106, 12.442], [2.071, 7.196, 12.586], [4.851, 9.084, 12.637], [0.758, 10.549, 12.694], [-0.155, 8.088, 13.562], [-1.79, 11.057, 13.535], [-0.338, 0.497, 13.58], [1.137, 4.881, 13.462], [4.519, 6.458, 13.611], [-1.709, 3.509, 13.647], [-3.439, 6.374, 13.9], [-4.692, 9.554, 13.882], [1.521, 12.698, 14.038], [2.653, 9.279, 14.064], [0.642, 2.596, 14.811], [-0.912, 13.372, 14.906], [-1.095, 5.882, 14.896], [-2.346, 8.716, 14.973], [3.41, 4.281, 14.961], [-5.776, 7.362, 15.068], [2.155, 6.946, 15.01], [5.07, 8.87, 15.05], [-3.913, 4.052, 15.092], [0.355, 10.459, 15.08], [1.46, 12.613, 16.588], [-4.685, 9.545, 16.469], [-1.552, 3.432, 16.369], [4.524, 6.469, 16.409], [0.002, 8.033, 16.425], [2.683, 9.572, 16.595], [-3.463, 6.521, 16.515], [7.32, 8.064, 16.415], [-1.998, 11.161, 16.355], [1.063, 4.875, 16.376], [0.393, 10.38, 17.737], [-5.735, 7.321, 17.767], [5.088, 8.822, 17.67], [3.495, 4.218, 17.622], [-1.076, 5.788, 17.604], [-3.913, 4.124, 17.769], [-2.398, 8.765, 17.636], [0.626, 2.577, 17.581], [-0.935, 13.369, 17.594], [2.177, 7.144, 17.676], [2.6, 9.634, 19.288], [-3.566, 6.536, 19.27], [7.217, 8.053, 19.151], [-1.999, 11.198, 19.098], [1.041, 5.008, 19.092], [1.601, 12.562, 19.304], [-4.539, 9.44, 19.184], [-1.492, 3.286, 19.102], [4.655, 6.4, 19.173], [0.043, 7.904, 19.169], [0.463, 10.361, 20.726], [-5.703, 7.246, 20.839], [5.029, 8.82, 20.681], [3.521, 4.222, 20.609], [-1.165, 5.747, 20.626], [-3.998, 4.129, 20.811], [-2.367, 8.717, 20.682], [0.708, 2.53, 20.575], [-0.861, 13.364, 20.677], [2.242, 7.201, 20.74], [2.644, 9.57, 22.014], [-3.501, 6.577, 22.027], [7.257, 8.049, 21.894], [-1.91, 11.15, 21.83], [1.116, 4.993, 21.793], [1.48, 12.54, 22.038], [-4.577, 9.497, 21.893], [-1.589, 3.32, 21.82], [4.622, 6.449, 21.941], [0.025, 7.922, 21.907]]}, "structure_relaxed_in_r2scan": {"lattice_angstrom": [[7.693, 7.693, 0.0], [-7.693, 7.693, 0.0], [0.347, 3.852, 38.385]], "species": ["Pd", "Pd", "Pd", "Pd", "Pd", "Pd", "Pd", "Pd", "Pd", "Pd", "Ti", "Ti", "Ti", "Ti", "Ti", "Ti", "Ti", "Ti", "Ti", "Ti", "Si", "Si", "Si", "Si", "Si", "Pd", "Pd", "Pd", "Pd", "Pd", "Si", "Si", "Pd", "Pd", "Pd", "Pd", "Ti", "Ti", "Si", "Pd", "Si", "Si", "Si", "Si", "Si", "Si", "Si", "Si", "Si", "Si", "Si", "Si", "Si", "Si", "Si", "Si", "Si", "Si", "Si", "Si", "Si", "Si", "Si", "Si", "Si", "Si", "Si", "Si", "Si", "Si", "Si", "Si", "Si", "Si", "Si", "Si", "Si", "Si", "Si", "Si", "Si", "Si", "Si", "Si", "Si", "Si", "Si", "Si", "Si", "Si", "Si", "Si", "Si", "Si", "Si", "Si", "Si", "Si", "Si", "Si", "Si", "Si", "Si", "Si", "Si", "Si", "Si", "Si", "Si", "Si", "Si", "Si", "Si", "Si", "Si", "Si", "Si", "Si", "Si", "Si", "Si", "Si", "Si", "Si", "Si", "Si", "Si", "Si", "Si", "Si", "Si", "Si", "Si", "Si", "Si", "Si", "Si", "Si", "Si", "Si", "Si", "Si", "Si", "Si", "Si", "Si", "Si", "Si", "Si", "Si", "Si", "Si", "Si", "Si", "Si", "Si", "Si", "Si", "Si", "Si", "Si", "Si", "Si", "Pd", "Si", "Si", "Pd", "Pd", "Ti", "Pd", "Si", "Si", "Pd", "Si", "Si", "Pd", "Pd", "Pd", "Pd", "Pd", "Si", "Pd", "Si", "Si", "Si", "Ti", "Ti", "Ti", "Ti", "Ti", "Ti", "Ti", "Ti", "Ti", "Ti", "Pd", "Pd", "Pd", "Pd", "Pd", "Pd", "Pd", "Pd", "Pd", "Pd", "Pd", "Pd", "Pd", "Pd", "Pd", "Pd", "Pd", "Pd", "Pd", "Pd", "Ti", "Ti", "Ti", "Ti", "Ti", "Ti", "Ti", "Ti", "Ti", "Ti", "Pd", "Pd", "Pd", "Pd", "Pd", "Pd", "Pd", "Pd", "Pd", "Pd", "Ti", "Ti", "Ti", "Ti", "Ti", "Ti", "Ti", "Ti", "Ti", "Ti", "Pd", "Pd", "Pd", "Pd", "Pd", "Pd", "Pd", "Pd", "Pd", "Pd"], "cartesian_positions_angstrom": [[0.394, 14.009, -15.19], [-4.554, 8.162, -15.161], [-1.154, 9.579, -15.04], [0.014, 6.508, -15.02], [-1.472, 1.924, -15.048], [-2.625, 4.888, -15.042], [4.594, 4.96, -14.985], [3.387, 7.939, -14.894], [1.918, 3.304, -14.891], [1.559, 11.037, -14.837], [5.808, 7.2, -14.026], [0.786, 0.879, -14.01], [-2.216, 7.445, -13.947], [-4.923, 5.404, -13.887], [-0.51, 4.052, -13.807], [-0.714, 12.064, -13.774], [2.289, 5.789, -13.624], [1.147, 8.632, -13.464], [4.003, 10.315, -13.473], [-3.57, 10.36, -13.458], [-4.62, 7.864, -12.759], [-1.141, 9.657, -12.632], [4.848, 5.326, -12.561], [-0.199, 6.577, -12.534], [-1.457, 1.516, -12.525], [0.938, 14.043, -12.536], [-2.449, 5.396, -12.292], [3.926, 7.913, -12.113], [1.612, 2.304, -12.176], [0.939, 11.167, -11.957], [1.029, 4.577, -11.782], [3.282, 11.77, -11.478], [3.244, 4.338, -11.131], [-2.728, 8.217, -11.294], [6.416, 7.028, -11.138], [-0.886, 3.361, -11.102], [1.658, 7.27, -10.832], [-1.754, 11.337, -10.762], [3.765, 9.649, -10.453], [-5.487, 7.798, -10.521], [0.107, 9.313, -10.426], [0.3, 13.016, -10.396], [4.112, 6.314, -10.202], [-0.016, 1.301, -10.257], [-3.774, 6.01, -10.222], [-4.001, 9.907, -10.177], [-0.239, 5.704, -10.138], [5.698, 9.658, -9.0], [1.949, 9.596, -8.924], [-1.898, 9.522, -8.93], [-1.711, 13.546, -8.903], [1.985, 5.743, -8.866], [1.967, 13.458, -8.826], [1.831, 1.835, -8.733], [-2.031, 5.785, -8.693], [-1.902, 11.535, -7.592], [5.821, 7.758, -7.516], [1.969, 11.495, -7.512], [1.975, 7.69, -7.493], [1.867, 3.837, -7.5], [-1.957, 3.793, -7.477], [-1.901, 7.722, -7.424], [-5.779, 7.634, -7.375], [-0.017, 0.012, -6.08], [-0.033, 3.85, -6.12], [3.842, 11.522, -6.104], [-3.832, 7.696, -6.085], [-3.839, 11.536, -6.185], [3.894, 7.691, -6.132], [0.045, 7.701, -6.116], [0.009, 11.54, -6.172], [0.0, 1.923, -4.76], [0.0, 5.77, -4.76], [-3.846, 5.77, -4.76], [-3.846, 9.616, -4.76], [3.846, 5.77, -4.76], [3.846, 9.616, -4.76], [0.0, 9.616, -4.76], [0.0, 13.462, -4.76], [-5.77, 5.77, -3.4], [1.923, 1.923, -3.4], [-1.923, 1.923, -3.4], [-1.923, 5.77, -3.4], [-1.923, 9.616, -3.4], [5.77, 5.77, -3.4], [1.923, 5.77, -3.4], [1.923, 9.616, -3.4], [-5.77, 7.693, -2.04], [1.923, 3.846, -2.04], [-1.923, 3.846, -2.04], [-1.923, 7.693, -2.04], [-1.923, 11.539, -2.04], [5.77, 7.693, -2.04], [1.923, 7.693, -2.04], [1.923, 11.539, -2.04], [3.846, 11.539, -0.68], [-3.846, 7.693, -0.68], [0.0, 0.0, -0.68], [0.0, 3.846, -0.68], [0.0, 7.693, -0.68], [0.0, 11.539, -0.68], [3.846, 3.846, -0.68], [3.846, 7.693, -0.68], [-3.846, 5.77, 0.68], [-3.846, 9.616, 0.68], [0.0, 1.923, 0.68], [0.0, 5.77, 0.68], [0.0, 9.616, 0.68], [0.0, 13.462, 0.68], [3.846, 5.77, 0.68], [3.846, 9.616, 0.68], [-1.923, 1.923, 2.04], [-1.923, 5.77, 2.04], [1.923, 13.462, 2.04], [-5.77, 9.616, 2.04], [1.923, 5.77, 2.04], [1.923, 9.616, 2.04], [-1.923, 9.616, 2.04], [5.77, 5.77, 2.04], [-1.923, 3.846, 3.4], [-1.923, 7.693, 3.4], [-5.77, 7.693, 3.4], [1.923, 3.846, 3.4], [1.923, 7.693, 3.4], [1.923, 11.539, 3.4], [-1.923, 11.539, 3.4], [5.77, 7.693, 3.4], [0.0, 0.0, 4.76], [0.0, 3.846, 4.76], [-3.846, 3.846, 4.76], [-3.846, 7.693, 4.76], [3.846, 3.846, 4.76], [3.846, 7.693, 4.76], [0.0, 7.693, 4.76], [0.0, 11.539, 4.76], [0.04, 1.934, 6.06], [-0.068, 5.77, 6.088], [-3.859, 5.768, 6.161], [-3.826, 9.608, 6.166], [3.866, 5.773, 6.1], [3.861, 9.623, 6.184], [-0.004, 9.608, 6.115], [-0.004, 13.459, 6.106], [1.885, 5.756, 7.348], [-1.909, 13.449, 7.47], [1.888, 1.937, 7.48], [-1.807, 2.012, 7.457], [1.877, 13.443, 7.518], [-1.868, 9.554, 7.535], [1.866, 9.559, 7.544], [-1.924, 5.734, 7.546], [6.008, 7.756, 8.71], [1.677, 3.927, 8.756], [-5.81, 7.716, 8.864], [-1.88, 11.53, 8.846], [1.782, 7.523, 8.864], [1.751, 11.518, 8.908], [-1.663, 7.617, 8.939], [-1.835, 3.84, 8.996], [4.034, 8.462, 9.72], [3.694, 3.944, 9.864], [-3.749, 7.68, 10.039], [3.782, 11.112, 10.072], [-0.124, 11.38, 10.507], [0.021, 4.209, 10.498], [0.39, 0.345, 10.707], [3.232, 6.365, 10.67], [0.158, 7.035, 10.656], [1.969, 9.178, 10.911], [5.797, 7.576, 11.106], [-0.765, 9.242, 11.303], [-4.527, 9.685, 11.179], [-3.498, 5.712, 11.336], [1.89, 12.741, 11.274], [-2.212, 12.789, 11.292], [0.915, 2.404, 11.999], [-0.154, 13.558, 12.244], [-2.78, 8.348, 12.25], [-5.556, 7.467, 12.406], [3.486, 4.106, 12.299], [-1.204, 5.83, 12.324], [3.359, 11.088, 12.446], [2.05, 7.159, 12.548], [4.815, 9.082, 12.627], [0.773, 10.543, 12.696], [-0.179, 8.093, 13.555], [-1.781, 11.053, 13.519], [-0.317, 0.436, 13.604], [1.156, 4.825, 13.546], [4.505, 6.506, 13.551], [-1.711, 3.516, 13.633], [-3.412, 6.34, 13.918], [-4.726, 9.599, 13.883], [1.494, 12.755, 14.021], [2.647, 9.244, 14.078], [0.566, 2.539, 14.83], [-1.008, 13.296, 14.904], [-1.032, 5.879, 14.898], [-2.413, 8.666, 14.976], [3.572, 4.314, 14.961], [-5.68, 7.374, 15.112], [2.099, 6.912, 14.996], [5.131, 8.933, 15.05], [-3.975, 4.041, 15.085], [0.411, 10.491, 15.068], [1.408, 12.64, 16.593], [-4.719, 9.622, 16.481], [-1.597, 3.517, 16.4], [4.477, 6.586, 16.432], [-0.029, 8.084, 16.441], [2.718, 9.55, 16.601], [-3.396, 6.438, 16.545], [7.341, 7.959, 16.424], [-1.941, 11.047, 16.4], [1.139, 4.787, 16.397], [0.419, 10.377, 17.745], [-5.698, 7.316, 17.762], [5.136, 8.84, 17.671], [3.544, 4.238, 17.609], [-1.015, 5.792, 17.608], [-3.959, 4.123, 17.772], [-2.438, 8.746, 17.642], [0.582, 2.548, 17.58], [-0.99, 13.341, 17.588], [2.141, 7.149, 17.674], [2.609, 9.622, 19.286], [-3.551, 6.546, 19.277], [7.223, 8.059, 19.152], [-2.004, 11.189, 19.107], [1.063, 5.004, 19.11], [1.594, 12.585, 19.291], [-4.545, 9.455, 19.179], [-1.485, 3.315, 19.11], [4.636, 6.41, 19.164], [0.044, 7.919, 19.164], [0.491, 10.367, 20.717], [-5.668, 7.245, 20.824], [5.05, 8.816, 20.679], [3.543, 4.22, 20.607], [-1.123, 5.742, 20.634], [-4.018, 4.142, 20.808], [-2.403, 8.719, 20.686], [0.679, 2.539, 20.576], [-0.883, 13.375, 20.659], [2.218, 7.213, 20.749], [2.684, 9.568, 21.99], [-3.467, 6.542, 22.014], [7.29, 8.054, 21.874], [-1.887, 11.144, 21.816], [1.141, 4.991, 21.801], [1.465, 12.552, 22.002], [-4.61, 9.521, 21.87], [-1.64, 3.336, 21.811], [4.582, 6.469, 21.893], [-0.004, 7.935, 21.879]]}}], "notes_on_the_results": {"notes": ["in all of its cells the two crystals have mixed, so the interface isn't abrupt: the barrier there is that of the mixed layer found, and not of the contact's own crystal and face, and the interface energy includes the heat of that reaction, as far as this thin cell and short search let it go", "the search could add or remove atoms at the chemical potentials given, as if from a reservoir, and the interface energy includes what that gained; had the two crystals been their only source, with pure elements left over, the same cells would give 0.48 J/m², or less if those elements reacted in turn"]}, "run_times": ["structure search with the learned potential PET-MAD, 2 runs (237 to 255 atoms): 843 to 921 s each on 16 vCPUs (Intel Xeon).", "r²SCAN relaxation in our DFT code (237 atoms): 319 s on 16 vCPUs (AMD EPYC).", "r²SCAN single point in our DFT code (237 atoms): 1,207 s on 60 vCPUs (Intel Xeon).", "r²SCAN relaxation in our DFT code (255 atoms): 198 s on 60 vCPUs (AMD EPYC).", "r²SCAN single point in our DFT code (255 atoms): 433 s on 60 vCPUs (AMD EPYC)."]}